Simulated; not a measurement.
{"series": "ZnO with n Mg on cation sites, in a cell of 48 formula units, as a film at -1% strain", "what_changes": "the number n", "about": "These values are gathered from the members' own records, and the series may have further members that aren't given here. A pair of members is compared in the methods that have both. The methods disagree on it if two put it in opposite orders, each by more than any stated margin, and it's otherwise too close to tell if one is within that margin. Signs are counted likewise. A percentage is null where the mean size is within the margin. Agreement between methods doesn't show that they're right.", "quantities": [{"quantity": "the wurtzite phase's gap, in eV", "methods_and_checks": ["DFT, from structures that the learned potential PET-MAD proposed. Each semilocal functional has its own relaxations, and any other method is a single point on those of r²SCAN+rVV10. A film is a bulk cell, strained from its own composition's stress-free wurtzite phase. The gap counts a defect's level. The nearest checks against measurements follow. The HSE06 gap, against AlScN, AlBN, AlYN and ZnMgO films: 12% off on 13 values (mark 10%); the changes are 39% off; 7 of 8 go the right way. This missed our marks."], "members": [{"member": "n = 0 (Zn48O48)", "r²SCAN+rVV10": 1.2, "r²SCAN": 1.25, "PBEsol": 0.71, "LDA": 0.8, "HSE06": 2.56, "G₀W₀@r²SCAN": 3.09}, {"member": "n = 8 (Zn40Mg8O48)", "r²SCAN+rVV10": 1.61, "r²SCAN": 1.66, "PBEsol": 1.09, "LDA": 1.19, "HSE06": 2.95}, {"member": "n = 16 (Zn32Mg16O48)", "r²SCAN+rVV10": 2.02, "r²SCAN": 2.06, "PBEsol": 1.47, "LDA": 1.58, "HSE06": 3.33}, {"member": "n = 24 (Zn24Mg24O48)", "r²SCAN+rVV10": 2.44, "r²SCAN": 2.47, "PBEsol": 1.85, "LDA": 1.98, "HSE06": 3.72}, {"member": "n = 32 (Mg32Zn16O48)", "r²SCAN+rVV10": 2.95, "r²SCAN": 2.99, "PBEsol": 2.33, "LDA": 2.47, "HSE06": 4.2}], "agreement": {"margin": 0.03, "all methods": {"on_each_member's_sign": {"agree": 5, "disagree": 0}, "on_each_pair's_order": {"agree": 10, "disagree": 0}}, "r²SCAN against r²SCAN+rVV10": {"on_each_member's_sign": {"agree": 5, "disagree": 0}, "on_each_pair's_order": {"agree": 10, "disagree": 0}, "mean_difference": 0.042, "mean_absolute_difference_as_percent_of_the_mean_size": 2.1, "mean_absolute_difference_in_changes_between_members_as_percent_of_their_mean_size": 1.2}, "PBEsol against r²SCAN+rVV10": {"on_each_member's_sign": {"agree": 5, "disagree": 0}, "on_each_pair's_order": {"agree": 10, "disagree": 0}, "mean_difference": -0.554, "mean_absolute_difference_as_percent_of_the_mean_size": 27.1, "mean_absolute_difference_in_changes_between_members_as_percent_of_their_mean_size": 7.6}, "LDA against r²SCAN+rVV10": {"on_each_member's_sign": {"agree": 5, "disagree": 0}, "on_each_pair's_order": {"agree": 10, "disagree": 0}, "mean_difference": -0.44, "mean_absolute_difference_as_percent_of_the_mean_size": 21.5, "mean_absolute_difference_in_changes_between_members_as_percent_of_their_mean_size": 4.6}, "HSE06 against r²SCAN+rVV10": {"on_each_member's_sign": {"agree": 5, "disagree": 0}, "on_each_pair's_order": {"agree": 10, "disagree": 0}, "mean_difference": 1.31, "mean_absolute_difference_as_percent_of_the_mean_size": 64.0, "mean_absolute_difference_in_changes_between_members_as_percent_of_their_mean_size": 6.5}}}, {"quantity": "the barrier to uniform reversal by the layered hexagonal structure, in meV per formula unit", "methods_and_checks": ["DFT, from structures that the learned potential PET-MAD proposed. Each semilocal functional has its own relaxations, and any other method is a single point on those of r²SCAN+rVV10. A film is a bulk cell, strained from its own composition's stress-free wurtzite phase. A barrier is its top over the starting state, so it leaves out the larger climb from any lower structure on the way. Barriers have no measured values. The nearest checks against measurements follow, for r²SCAN+rVV10. The steepest slope of a uniform reversal's energy against its polarisation, in stress-free cells, against alloy films' coercive fields: 4.0 times as large on 9 values (mark 50%). This missed our marks. In clamped AlScN it's 6 times. Films switch by nuclei and moving walls. That slope's relative changes, against those of coercive fields: the changes are 39% off; 12 of 14 go the right way. This met our marks."], "members": [{"member": "n = 0 (Zn48O48)", "r²SCAN+rVV10": 313.3, "r²SCAN": 306.3, "PBEsol": 302.7, "LDA": 331.6, "HSE06": 344.3, "RPA@r²SCAN": 342.1}, {"member": "n = 8 (Zn40Mg8O48)", "r²SCAN+rVV10": 284.6, "r²SCAN": 280.6, "PBEsol": 273.2, "LDA": 297.3, "HSE06": 315.5}, {"member": "n = 16 (Zn32Mg16O48)", "r²SCAN+rVV10": 262.0, "r²SCAN": 261.8, "PBEsol": 253.3, "LDA": 272.0, "HSE06": 294.8}, {"member": "n = 24 (Zn24Mg24O48)", "r²SCAN+rVV10": 233.6, "r²SCAN": 237.9, "PBEsol": 228.5, "LDA": 240.6, "HSE06": 267.7}, {"member": "n = 32 (Mg32Zn16O48)", "r²SCAN+rVV10": 198.8, "r²SCAN": 206.9, "PBEsol": 195.5, "LDA": 199.8, "HSE06": 232.7}], "agreement": {"margin": 2.0, "all methods": {"on_each_member's_sign": {"agree": 5, "disagree": 0}, "on_each_pair's_order": {"agree": 10, "disagree": 0}}, "r²SCAN against r²SCAN+rVV10": {"on_each_member's_sign": {"agree": 5, "disagree": 0}, "on_each_pair's_order": {"agree": 10, "disagree": 0}, "mean_difference": 0.24, "mean_absolute_difference_as_percent_of_the_mean_size": 1.8, "mean_absolute_difference_in_changes_between_members_as_percent_of_their_mean_size": 13.8}, "PBEsol against r²SCAN+rVV10": {"on_each_member's_sign": {"agree": 5, "disagree": 0}, "on_each_pair's_order": {"agree": 10, "disagree": 0}, "mean_difference": -7.82, "mean_absolute_difference_as_percent_of_the_mean_size": 3.0, "mean_absolute_difference_in_changes_between_members_as_percent_of_their_mean_size": 7.8}, "LDA against r²SCAN+rVV10": {"on_each_member's_sign": {"agree": 5, "disagree": 0}, "on_each_pair's_order": {"agree": 10, "disagree": 0}, "mean_difference": 9.8, "mean_absolute_difference_as_percent_of_the_mean_size": 3.8, "mean_absolute_difference_in_changes_between_members_as_percent_of_their_mean_size": 14.4}, "HSE06 against r²SCAN+rVV10": {"on_each_member's_sign": {"agree": 5, "disagree": 0}, "on_each_pair's_order": {"agree": 10, "disagree": 0}, "mean_difference": 32.5, "mean_absolute_difference_as_percent_of_the_mean_size": 12.6, "mean_absolute_difference_in_changes_between_members_as_percent_of_their_mean_size": 3.3}}}, {"quantity": "the barrier on the lowest free path found, in meV per formula unit", "methods_and_checks": ["DFT, from structures that the learned potential PET-MAD proposed. Each semilocal functional has its own relaxations, and any other method is a single point on those of r²SCAN+rVV10. A film is a bulk cell, strained from its own composition's stress-free wurtzite phase. A barrier is its top over the starting state, so it leaves out the larger climb from any lower structure on the way. On a free path the rows of atoms needn't reverse in step, so its barrier depends on the cell's size. The main method is r²SCAN+rVV10. The other methods have only the saddle that is highest in the main one. Barriers have no measured values. The nearest checks against measurements follow, for r²SCAN+rVV10. The steepest slope of a uniform reversal's energy against its polarisation, in stress-free cells, against alloy films' coercive fields: 4.0 times as large on 9 values (mark 50%). This missed our marks. In clamped AlScN it's 6 times. Films switch by nuclei and moving walls. That slope's relative changes, against those of coercive fields: the changes are 39% off; 12 of 14 go the right way. This met our marks."], "members": [{"member": "n = 0 (Zn48O48)", "r²SCAN+rVV10": 75.1, "r²SCAN": 68.5, "PBEsol": 65.9, "LDA": 74.6, "HSE06": 64.0}, {"member": "n = 8 (Zn40Mg8O48)", "r²SCAN+rVV10": 67.7, "r²SCAN": 61.7, "PBEsol": 59.6, "LDA": 67.4, "HSE06": 56.5}, {"member": "n = 16 (Zn32Mg16O48)", "r²SCAN+rVV10": 64.6, "r²SCAN": 59.3, "PBEsol": 56.8, "LDA": 63.8, "HSE06": 54.8}, {"member": "n = 24 (Zn24Mg24O48)", "r²SCAN+rVV10": 62.0, "r²SCAN": 57.4, "PBEsol": 55.8, "LDA": 62.3, "HSE06": 53.2}, {"member": "n = 32 (Mg32Zn16O48)", "r²SCAN+rVV10": 64.3, "r²SCAN": 60.4, "PBEsol": 58.0, "LDA": 63.4, "HSE06": 56.9}], "agreement": {"margin": 2.0, "all methods": {"on_each_member's_sign": {"agree": 5, "disagree": 0}, "on_each_pair's_order": {"agree": 5, "disagree": 0, "too_close_to_tell": 5}}, "r²SCAN against r²SCAN+rVV10": {"on_each_member's_sign": {"agree": 5, "disagree": 0}, "on_each_pair's_order": {"agree": 7, "disagree": 0, "too_close_to_tell": 3}, "mean_difference": -5.28, "mean_absolute_difference_as_percent_of_the_mean_size": 7.9, "mean_absolute_difference_in_changes_between_members_as_percent_of_their_mean_size": 23.0}, "PBEsol against r²SCAN+rVV10": {"on_each_member's_sign": {"agree": 5, "disagree": 0}, "on_each_pair's_order": {"agree": 7, "disagree": 0, "too_close_to_tell": 3}, "mean_difference": -7.52, "mean_absolute_difference_as_percent_of_the_mean_size": 11.3, "mean_absolute_difference_in_changes_between_members_as_percent_of_their_mean_size": 26.4}, "LDA against r²SCAN+rVV10": {"on_each_member's_sign": {"agree": 5, "disagree": 0}, "on_each_pair's_order": {"agree": 7, "disagree": 0, "too_close_to_tell": 3}, "mean_difference": -0.44, "mean_absolute_difference_as_percent_of_the_mean_size": 0.8, "mean_absolute_difference_in_changes_between_members_as_percent_of_their_mean_size": 9.8}, "HSE06 against r²SCAN+rVV10": {"on_each_member's_sign": {"agree": 5, "disagree": 0}, "on_each_pair's_order": {"agree": 6, "disagree": 0, "too_close_to_tell": 4}, "mean_difference": -9.66, "mean_absolute_difference_as_percent_of_the_mean_size": 14.5, "mean_absolute_difference_in_changes_between_members_as_percent_of_their_mean_size": 33.4}}}, {"quantity": "the polarisation that reverses by the layered hexagonal structure, in μC/cm²", "methods_and_checks": ["DFT, from structures that the learned potential PET-MAD proposed. Each semilocal functional has its own relaxations, and any other method is a single point on those of r²SCAN+rVV10. A film is a bulk cell, strained from its own composition's stress-free wurtzite phase. The nearest checks against measurements follow, for r²SCAN+rVV10. The polarisation, against the remanent one of AlScN, AlBN, AlYN, AlGdN, GaScN and ZnMgO films: 7% off on 15 values (mark 10%); the changes are 37% off; 6 of 6 go the right way. This met our marks."], "members": [{"member": "n = 0 (Zn48O48)", "r²SCAN+rVV10": 90.0, "r²SCAN": 89.2, "PBEsol": 89.9, "LDA": 92.6}, {"member": "n = 8 (Zn40Mg8O48)", "r²SCAN+rVV10": 88.6, "r²SCAN": 88.0, "PBEsol": 88.5, "LDA": 91.2}, {"member": "n = 16 (Zn32Mg16O48)", "r²SCAN+rVV10": 87.0, "r²SCAN": 86.6, "PBEsol": 86.9, "LDA": 89.4}, {"member": "n = 24 (Zn24Mg24O48)", "r²SCAN+rVV10": 85.3, "r²SCAN": 85.0, "PBEsol": 85.1, "LDA": 87.4}, {"member": "n = 32 (Mg32Zn16O48)", "r²SCAN+rVV10": 83.2, "r²SCAN": 83.1, "PBEsol": 82.9, "LDA": 84.9}], "agreement": {"margin": 0.3, "all methods": {"on_each_member's_sign": {"agree": 5, "disagree": 0}, "on_each_pair's_order": {"agree": 10, "disagree": 0}}, "r²SCAN against r²SCAN+rVV10": {"on_each_member's_sign": {"agree": 5, "disagree": 0}, "on_each_pair's_order": {"agree": 10, "disagree": 0}, "mean_difference": -0.44, "mean_absolute_difference_as_percent_of_the_mean_size": 0.5, "mean_absolute_difference_in_changes_between_members_as_percent_of_their_mean_size": 10.1}, "PBEsol against r²SCAN+rVV10": {"on_each_member's_sign": {"agree": 5, "disagree": 0}, "on_each_pair's_order": {"agree": 10, "disagree": 0}, "mean_difference": -0.16, "mean_absolute_difference_as_percent_of_the_mean_size": 0.2, "mean_absolute_difference_in_changes_between_members_as_percent_of_their_mean_size": 3.0}, "LDA against r²SCAN+rVV10": {"on_each_member's_sign": {"agree": 5, "disagree": 0}, "on_each_pair's_order": {"agree": 10, "disagree": 0}, "mean_difference": 2.28, "mean_absolute_difference_as_percent_of_the_mean_size": 2.6, "mean_absolute_difference_in_changes_between_members_as_percent_of_their_mean_size": 13.6}}}]}